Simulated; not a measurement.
{"material": "Fe₃Ga with Cu on 6 of 15 Fe sites", "family": "alloyed compounds of solder joints and wire bonds", "design": {"compound": "Fe3Ga", "pad_additive": "Cu", "pad_percent": 40, "solder_additive": "none", "solder_percent": 20}, "formula": "Fe9Cu6Ga5", "started_from": "a measured structure of the plain compound (Metallurgical Transactions A: Physical Metallurgy and Materials Science 15, 173, 1984; Crystallography Open Database 1525358)", "space_group_of_that_start": "Pm-3m", "method": "r²SCAN, at 0 K, with the cell and atoms relaxed and without spin–orbit coupling", "check_against_measurements": {"summary": "For plain compounds the change of volume passed its check against diffraction, where differences between two missed by 1.6 percentage points (root mean square, 106 crystals), or 2.1 for those of Fe and Co (19). So did an additive's effect on it in alloys without Fe or Co, missing by 0.8 in 10 series. The heat was compared with calorimetry on 52 crystals, and on 11 additions, whose effects it missed by 3.7 kJ for each mole of atoms, against a bar of 2.5, and the energy above rivals is unchecked.", "properties": {"change of volume": {"bar": "missed, with an error in an additive's effect of 1.01 percentage points in alloys with Fe or Co, the only ones that missed, against a bar of 1 and 1.7 for predicting no change", "least_change_taken_as_resolved": "2.2 percentage points"}, "heat of reaction": {"bar": "missed, with an error in a change of 11 kJ for each mole of atoms, against a bar of 8 and 27 for predicting no change", "least_change_taken_as_resolved": "11.1 kJ/mol of atoms"}}}, "warnings": "The compound is in the lowest of the ordered structures that were tried, which isn't always the one that is known, and it may form only when hot or under pressure. Most measured compounds of Cu, Ni, Fe and Co give out more heat than is calculated, so a positive heat needn't mean that one doesn't form. The rivals are the elements and a list of binary compounds, calculated in the same way, with no solid solutions or ternary compounds. Phonons aren't tested.", "volume_change_on_forming_from_the_solid_elements_percent": -9.55, "heat_of_formation_kJ_per_mole_of_atoms": -3.96, "energy_above_its_rivals_kJ_per_mole_of_atoms": 7.04, "rivals_lowest_mixture_by_shares_of_the_atoms": {"Cu": 0.075, "Cu9Ga4": 0.325, "Fe3Ga": 0.6}, "largest_move_of_an_atom_on_relaxing_angstrom": 0.08, "largest_strain_of_the_cells_shape_percent": 0.5, "passes_the_test_of_stability": false, "test_of_stability": "On relaxing, no atom moves by over 0.6 Å and the cell's shape strains by at most 12%. The crystal also lies at most 5 kJ for each mole of atoms above its rivals, or, if the compound without additives already lies above its own rivals, at most 5 kJ more than that.", "volume_cubic_angstrom_per_atom": 12.233, "density_g_per_cm3": 8.365, "structure_before_relaxing": {"cell_angstrom": [[5.0487, 0.0, 0.0], [0.0, 6.1834, 0.0], [-2.5244, -2.0611, 7.2872]], "symbols": ["Cu", "Fe", "Cu", "Ga", "Cu", "Fe", "Fe", "Ga", "Fe", "Fe", "Cu", "Ga", "Cu", "Fe", "Cu", "Ga", "Fe", "Fe", "Fe", "Ga"], "fractional_positions": [[0.1, 0.9, 0.7], [0.2, 0.3, 0.9], [0.5, 0.0, 0.0], [0.0, 0.0, 0.0], [0.5, 0.5, 0.5], [0.6, 0.9, 0.7], [0.9, 0.6, 0.8], [0.4, 0.6, 0.8], [0.3, 0.7, 0.1], [0.4, 0.1, 0.3], [0.7, 0.8, 0.4], [0.2, 0.8, 0.4], [0.9, 0.1, 0.3], [0.0, 0.5, 0.5], [0.3, 0.2, 0.6], [0.8, 0.2, 0.6], [0.7, 0.3, 0.9], [0.8, 0.7, 0.1], [0.1, 0.4, 0.2], [0.6, 0.4, 0.2]]}, "structure_after_relaxing": {"cell_angstrom": [[5.1841, -0.0144, -0.012], [-0.0177, 6.324, 0.0037], [-2.6036, -2.0964, 7.4676]], "symbols": ["Cu", "Fe", "Cu", "Ga", "Cu", "Fe", "Fe", "Ga", "Fe", "Fe", "Cu", "Ga", "Cu", "Fe", "Cu", "Ga", "Fe", "Fe", "Fe", "Ga"], "fractional_positions": [[0.10586, 0.90561, 0.70056], [0.19464, 0.31147, 0.90314], [0.5, 0.0, -0.0], [-0.0, 0.0, -0.0], [0.5, 0.5, 0.5], [0.61081, 0.90647, 0.70434], [0.90198, 0.60319, 0.79993], [0.40022, 0.60475, 0.79545], [0.29964, 0.6956, 0.09906], [0.38919, 0.09353, 0.29566], [0.70231, 0.79925, 0.40051], [0.20555, 0.79884, 0.40346], [0.89414, 0.09439, 0.29944], [-0.0, 0.5, 0.5], [0.29769, 0.20075, 0.59949], [0.79445, 0.20116, 0.59654], [0.70036, 0.3044, 0.90094], [0.80536, 0.68853, 0.09686], [0.09802, 0.39681, 0.20007], [0.59978, 0.39525, 0.20455]]}, "additives_sites": "One ordered arrangement, the lowest that the learned potential PET-MAD found on relaxing candidates. It also gave the starting volume.", "moments_from_a_parallel_start_bohr_magnetons": [-0.01, 2.72, -0.01, -0.11, -0.01, 2.65, 2.65, -0.11, 2.7, 2.65, -0.01, -0.09, -0.01, 2.65, -0.01, -0.09, 2.7, 2.72, 2.65, -0.11], "unused_percentage": "Where the design's additive is \"none\", nothing is added, and the percentage beside it has no effect.", "run_times": ["search of arrangements with the learned potential PET-MAD (20 atoms): 330 s on 16 vCPUs (AMD EPYC).", "r²SCAN relaxation of the cell, 2 runs (20 atoms): 481 to 990 s each on 16 vCPUs (AMD EPYC).", "r²SCAN relaxation of the cell, 2 runs (20 atoms): 580 to 735 s each on 60 vCPUs (AMD EPYC)."]}